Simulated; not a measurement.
{"formula": "MgCo3O6", "space_group": "C2", "property": "magnetocrystalline anisotropy and orbital moments", "method": {"name": "r²SCAN with spin–orbit coupling, by second variation with a local stand-in for r²SCAN's exchange–correlation kernel in the spins' response", "program": "dft", "known_error": "Our tests hardly cover such a crystal, and so don't give its error."}, "notes": ["These values belong to the calculated collinear order, which may well not be the real one, and another order would have others.", "Orbital moments are means over a site's atoms, within atomic spheres, in second variation, and positive where parallel to the atom's spin.", "The finest k-mesh has 720 points, with 114 empty bands and a smearing of 0.05 eV.", "The remaining notes are on the crystal's structure and ground state.", "The crystal's structure is within 0.1 Å of space group C2/m.", "In our tests on oxides, the gap in r²SCAN with a U missed measured ones by 0.5 eV on average, and was about as often too wide as too narrow.", "r²SCAN+U can choose the wrong magnetic order, or give one to a crystal that really has none.", "With a U, an order of the d orbitals can distort a crystal far more than it really does."], "caution": "Some of these results are doubtful; see the notes after them.", "values": {"anisotropy_constant_MJ_per_m3": 0.4, "anisotropy_energy_meV_per_magnetic_atom": 0.24, "easy_axis": "[0.42 0 1]", "hard_axis": "b", "direction_is_clear_of_the_known_error": null, "orbital_moments_μB": {"spins along [0.42 0 1]": {"Co2": 0.0, "Co1": 0.009, "Co3": 0.006, "O3": 0.0}, "spins along [1 0 −0.09]": {"Co2": 0.008, "Co1": 0.048, "Co3": 0.004, "O3": 0.002}}}, "structure": {"cell": {"a": 4.841, "b": 8.362, "c": 5.109, "beta": 108.83}, "sites": [["Mg", "2a", 0, 0, 0], ["Co", "2b", 0, 0.1721, 0.5], ["Co", "2b", 0, 0.5031, 0.5], ["Co", "2b", 0, 0.8347, 0.5], ["O", "4c", 0.225, 0.0052, 0.7052], ["O", "4c", 0.2397, 0.3395, 0.7062], ["O", "4c", 0.2459, 0.6656, 0.7066]], "relaxed_in": "r²SCAN+U (U = 2.3 eV on Co)", "starting_structure": "a calculated one, made by putting other elements into a structure from the Materials Project or the Crystallography Open Database and relaxing it with the learned potential PET-OMat"}, "ground_state": {"method": "r²SCAN+U", "program": "dft", "energy_above_hull_meV_per_atom": 69, "magnetic_order": "antiferromagnetic"}, "notes_on_the_results": {"notes": ["In the calculated order, spins are opposed in 2/3 of the Co1–Co1 pairs at 4.83 Å and in all at 5.11 Å. An element's sites are numbered as they come in the structure. The real crystal's pattern can be another.", "These values may be far off, even in sign, since it is an insulator whose Co has 3 of one spin's d orbitals, and 2 of the other's, over 80% full.", "Spin–orbit coupling is added to the collinear state by second variation. In r²SCAN the spin moments within atomic spheres are Co1 ±0.56 μB. This calculation leaves out the U, so its moments and gap differ from the ground state's. Without spin–orbit coupling, and on a rough k-mesh, the gap is about 0.2 eV.", "The easiest direction comes out as [0.42 0 1]. Spins along [1 0 −0.09] cost 0.242 meV per magnetic atom more, and along b, the hardest, 0.304. The barrier between the first two is K = 0.395 MJ/m³, to within about 0.005 from the k-points and their smearing. In our tests on insulators semilocal functionals have missed by as much as this K, so which direction is easiest is in some doubt.", "In meV per magnetic atom, the energy along [1 0 −0.09] less that along [0.42 0 1] is made of +0.243 from spin–orbit coupling in second variation and −0.001 from the dipolar fields of every atom's moment, an anion's too (without a sample's shape). Half the change in each element's spin–orbit energy is Mg +0.000, Co +0.212, O +0.018. That splits what two elements cause together equally between them, and would add up to the first part if second order were exact.", "The DFT code's own check of how the spins respond is poor here, so second variation may be far off a self-consistent result.", "The anisotropy is for 0 K, and includes the dipolar energy. We haven't tested the orbital moments against measurements. The anisotropy belongs to the distorted crystal, and can be quite different in space group C2/m, with which the relaxation began.", "The remaining notes are on the crystal's structure and ground state.", "The crystal's relaxation began in space group C2/m with 10 atoms in the primitive cell, and didn't keep that symmetry."]}, "run_times": {"this_property": ["r²SCAN single point with force-theorem magnetic anisotropy, 6 runs (20 atoms, spin-polarised): from 55 s (54 k-points) to 4.3 min (90 k-points, 720-point k-mesh for the non-self-consistent bands) on 16 vCPUs (AMD EPYC), summing to 12 min.", "pymatgen, Ewald sums of magnetic dipoles: 2 s on 4 vCPUs (AMD EPYC).", "Together these used 3.2 vCPU-hours."]}}